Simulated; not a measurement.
{"series": "The Hg–Pd system: Hall coefficients", "what_changes": "the structure, and the share of Pd where the formulas differ", "about": "These values are gathered from the members' own records, and the series may have further members that aren't given here. A pair of members is compared in the methods that have both. The methods disagree on it if two put it in opposite orders, each by more than any stated margin, and it's otherwise too close to tell if one is within that margin. Signs are counted likewise. A percentage is null where the mean size is within the margin. Agreement between methods doesn't show that they're right.", "quantities": [{"quantity": "the mean weak-field Hall coefficient at 295 K, for equal mean free paths, in 1e-10 m³/C", "methods_and_checks": ["Plane-wave PAW DFT, on perfect crystals at zero pressure, some of which may really be disordered, or stable only at another pressure or temperature. The main method is r²SCAN. Every method takes the main one's 0 K lattice. The transport is semiclassical, and the scattering isn't calculated: all states are assumed to have equal paths. The mean is a third of the Hall tensor's trace, and is negative for electrons. Our Hall coefficients missed their lab check, which was fixed beforehand for equal paths. In 15 nonmagnetic compounds at room temperature, two of them silicides and none an aluminide, the main method's differed from the measured ones by a median 59%, with one sign wrong, and 5 of 14 elements' signs were wrong too. For equal times the compounds' differed by 57%, with no sign wrong. With the phonons' own scattering they differed by 39%, with no sign wrong, in the 14 that gave a value. Most of the measurements are of films or were read off figures, and three doubtful ones were left out. Other studies of three of our worst misses, which we looked for only afterwards, differ from those used by up to tenfold and lie nearer to ours, so these figures may overstate our errors up to twofold."], "members": [{"member": "PdHg (P2_13)", "r²SCAN": -1.37, "PBEsol": -0.788, "LAK": -1.81, "HSE06": -0.966, "r²SCAN with spin–orbit coupling": -1.51}, {"member": "PdHg (P4/mmm)", "note": "In r²SCAN its bands' parts of the mean Hall coefficient for equal paths nearly cancel, so unequal scattering could change even its sign.", "r²SCAN": -0.178, "PBEsol": -0.058, "LAK": -0.307, "HSE06": -0.133, "r²SCAN with spin–orbit coupling": -0.171}], "agreement": {"margin": 0.05, "all methods": {"on_each_member's_sign": {"agree": 2, "disagree": 0}, "on_each_pair's_order": {"agree": 1, "disagree": 0}}, "PBEsol against r²SCAN": {"on_each_member's_sign": {"agree": 2, "disagree": 0}, "on_each_pair's_order": {"agree": 1, "disagree": 0}, "mean_difference": 0.351, "mean_absolute_difference_as_percent_of_the_mean_size": 45.3, "mean_absolute_difference_in_changes_between_members_as_percent_of_their_mean_size": 38.8}, "LAK against r²SCAN": {"on_each_member's_sign": {"agree": 2, "disagree": 0}, "on_each_pair's_order": {"agree": 1, "disagree": 0}, "mean_difference": -0.284, "mean_absolute_difference_as_percent_of_the_mean_size": 36.8, "mean_absolute_difference_in_changes_between_members_as_percent_of_their_mean_size": 26.1}, "HSE06 against r²SCAN": {"on_each_member's_sign": {"agree": 2, "disagree": 0}, "on_each_pair's_order": {"agree": 1, "disagree": 0}, "mean_difference": 0.225, "mean_absolute_difference_as_percent_of_the_mean_size": 29.0, "mean_absolute_difference_in_changes_between_members_as_percent_of_their_mean_size": 30.1}, "r²SCAN with spin–orbit coupling against r²SCAN": {"on_each_member's_sign": {"agree": 2, "disagree": 0}, "on_each_pair's_order": {"agree": 1, "disagree": 0}, "mean_difference": -0.0665, "mean_absolute_difference_as_percent_of_the_mean_size": 9.5, "mean_absolute_difference_in_changes_between_members_as_percent_of_their_mean_size": 12.3}}}, {"quantity": "the mean weak-field Hall coefficient at 295 K, for equal relaxation times, in 1e-10 m³/C", "methods_and_checks": ["Plane-wave PAW DFT, on perfect crystals at zero pressure, some of which may really be disordered, or stable only at another pressure or temperature. The main method is r²SCAN. Every method takes the main one's 0 K lattice. The transport is semiclassical, and the scattering isn't calculated: all states are assumed to have equal times. The mean is a third of the Hall tensor's trace, and is negative for electrons. Our Hall coefficients missed their lab check, which was fixed beforehand for equal paths. In 15 nonmagnetic compounds at room temperature, two of them silicides and none an aluminide, the main method's differed from the measured ones by a median 59%, with one sign wrong, and 5 of 14 elements' signs were wrong too. For equal times the compounds' differed by 57%, with no sign wrong. With the phonons' own scattering they differed by 39%, with no sign wrong, in the 14 that gave a value. Most of the measurements are of films or were read off figures, and three doubtful ones were left out. Other studies of three of our worst misses, which we looked for only afterwards, differ from those used by up to tenfold and lie nearer to ours, so these figures may overstate our errors up to twofold."], "members": [{"member": "PdHg (P2_13)", "r²SCAN": -0.733, "PBEsol": -0.313, "LAK": -0.987, "HSE06": -0.218, "r²SCAN with spin–orbit coupling": -0.754}, {"member": "PdHg (P4/mmm)", "note": "In r²SCAN its bands' parts of the mean Hall coefficient for equal paths nearly cancel, so unequal scattering could change even its sign.", "r²SCAN": -0.133, "PBEsol": -0.011, "LAK": -0.25, "HSE06": -0.09, "r²SCAN with spin–orbit coupling": -0.043}], "agreement": {"margin": 0.05, "all methods": {"on_each_member's_sign": {"agree": 1, "disagree": 0, "too_close_to_tell": 1}, "on_each_pair's_order": {"agree": 1, "disagree": 0}}, "PBEsol against r²SCAN": {"on_each_member's_sign": {"agree": 1, "disagree": 0, "too_close_to_tell": 1}, "on_each_pair's_order": {"agree": 1, "disagree": 0}, "mean_difference": 0.271, "mean_absolute_difference_as_percent_of_the_mean_size": 62.6, "mean_absolute_difference_in_changes_between_members_as_percent_of_their_mean_size": 49.7}, "LAK against r²SCAN": {"on_each_member's_sign": {"agree": 2, "disagree": 0}, "on_each_pair's_order": {"agree": 1, "disagree": 0}, "mean_difference": -0.185, "mean_absolute_difference_as_percent_of_the_mean_size": 42.8, "mean_absolute_difference_in_changes_between_members_as_percent_of_their_mean_size": 22.8}, "HSE06 against r²SCAN": {"on_each_member's_sign": {"agree": 2, "disagree": 0}, "on_each_pair's_order": {"agree": 1, "disagree": 0}, "mean_difference": 0.279, "mean_absolute_difference_as_percent_of_the_mean_size": 64.4, "mean_absolute_difference_in_changes_between_members_as_percent_of_their_mean_size": 78.7}, "r²SCAN with spin–orbit coupling against r²SCAN": {"on_each_member's_sign": {"agree": 1, "disagree": 0, "too_close_to_tell": 1}, "on_each_pair's_order": {"agree": 1, "disagree": 0}, "mean_difference": 0.0345, "mean_absolute_difference_as_percent_of_the_mean_size": 12.8, "mean_absolute_difference_in_changes_between_members_as_percent_of_their_mean_size": 18.5}}}, {"quantity": "the transverse magnetoresistance at 295 K, in 10 T and for a path of 10 nm, in %", "methods_and_checks": ["Plane-wave PAW DFT, on perfect crystals at zero pressure, some of which may really be disordered, or stable only at another pressure or temperature. The main method is r²SCAN. Every method takes the main one's 0 K lattice. The transport is semiclassical, and the scattering isn't calculated: all states are assumed to have equal paths. It's a mean over three axes at right angles, and has no lab check."], "members": [{"member": "PdHg (P2_13)", "r²SCAN": 2.5, "PBEsol": 2.6, "LAK": 2.5, "HSE06": 2.6, "r²SCAN with spin–orbit coupling": 3.4}, {"member": "PdHg (P4/mmm)", "r²SCAN": 0.54, "PBEsol": 0.54, "LAK": 0.54, "HSE06": 0.53, "r²SCAN with spin–orbit coupling": 0.42}], "agreement": {"margin": 0.01, "all methods": {"on_each_member's_sign": {"agree": 2, "disagree": 0}, "on_each_pair's_order": {"agree": 1, "disagree": 0}}, "PBEsol against r²SCAN": {"on_each_member's_sign": {"agree": 2, "disagree": 0}, "on_each_pair's_order": {"agree": 1, "disagree": 0}, "mean_difference": 0.05, "mean_absolute_difference_as_percent_of_the_mean_size": 3.3, "mean_absolute_difference_in_changes_between_members_as_percent_of_their_mean_size": 5.1}, "LAK against r²SCAN": {"on_each_member's_sign": {"agree": 2, "disagree": 0}, "on_each_pair's_order": {"agree": 1, "disagree": 0}, "mean_difference": 0.0, "mean_absolute_difference_as_percent_of_the_mean_size": 0.0, "mean_absolute_difference_in_changes_between_members_as_percent_of_their_mean_size": 0.0}, "HSE06 against r²SCAN": {"on_each_member's_sign": {"agree": 2, "disagree": 0}, "on_each_pair's_order": {"agree": 1, "disagree": 0}, "mean_difference": 0.045, "mean_absolute_difference_as_percent_of_the_mean_size": 3.6, "mean_absolute_difference_in_changes_between_members_as_percent_of_their_mean_size": 5.6}, "r²SCAN with spin–orbit coupling against r²SCAN": {"on_each_member's_sign": {"agree": 2, "disagree": 0}, "on_each_pair's_order": {"agree": 1, "disagree": 0}, "mean_difference": 0.39, "mean_absolute_difference_as_percent_of_the_mean_size": 33.6, "mean_absolute_difference_in_changes_between_members_as_percent_of_their_mean_size": 52.0}}}]}